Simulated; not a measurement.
{"formula": "Eu3Sb4S9", "space_group": "Pnma", "property": "a calculation that gave no result", "of": "relaxed structure and ground state", "method": {"name": "PBEsol", "program": "VASP 6.6.1", "in_general": "The crystal is relaxed with density functional theory in VASP, a plane-wave PAW code, using PBEsol, a GGA functional, with spin. DFT starts from a learned potential's guess (PET-MAD or PET-OMat) where that lies near the starting structure, and from the starting structure too where the guess goes far. A few collinear magnetic orders are tried wherever a moment survives, and the relaxation keeps the starting symmetry unless such an order lowers it. All this is at 0 K, for perfectly ordered crystals, without zero-point energy, spin–orbit coupling, a Hubbard U or long-range dispersion forces. VASP gives the energies, forces and stresses, and our own optimiser moves the atoms and the cell, with the stress corrected for the finite cutoff."}, "notes": ["Its times may leave out other runs that it had begun."], "structure": {"relaxed_in": null, "starting_structure": "a measured one from the Crystallography Open Database", "before_relaxation": {"space_group": "Pnma", "cell": {"a": 16.495, "b": 4.031, "c": 23.843}, "sites": [["Eu", "4c", 0.057, 0.25, 0.2335], ["Eu", "4c", 0.1222, 0.25, 0.0543], ["Eu", "4c", 0.3259, 0.25, 0.1731], ["Sb", "4c", 0.0879, 0.25, 0.8936], ["Sb", "4c", 0.1681, 0.25, 0.5052], ["Sb", "4c", 0.2542, 0.25, 0.8208], ["Sb", "4c", 0.4714, 0.25, 0.894], ["S", "4c", 0.0394, 0.25, 0.6956], ["S", "4c", 0.1372, 0.25, 0.3486], ["S", "4c", 0.2498, 0.25, 0.59], ["S", "4c", 0.2533, 0.25, 0.9647], ["S", "4c", 0.2971, 0.25, 0.7237], ["S", "4c", 0.3653, 0.25, 0.3006], ["S", "4c", 0.4369, 0.25, 0.0672], ["S", "4c", 0.4384, 0.25, 0.4635], ["S", "4c", 0.4481, 0.25, 0.6381]]}}, "notes_on_the_results": {"notes": ["It was stopped before it finished."]}, "run_times": {"this_calculation": ["The learned potential PET-OMat, first guess at the structure, which DFT may not use (64 atoms): 12 s on 4 vCPUs (AMD EPYC).", "VASP, PBEsol single point, 2 runs (64 atoms, 6 k-points, spin-polarised, light settings): 48 to 51 min each on 32 vCPUs (AMD EPYC).", "The learned potential PET-OMat, finite-difference Hessian to precondition DFT's relaxation, 2 runs (64 atoms): 15 to 16 s each on 4 vCPUs (Intel Xeon).", "VASP, PBEsol relaxation, unfinished, 2 runs (64 atoms, spin-polarised): 10 h (12 k-points) and 10 h (8 k-points) on 32 vCPUs.", "Together these used 693 vCPU-hours."]}}